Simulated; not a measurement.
{"formula": "SrHfSb2", "space_group": "R-3m", "property": "Mössbauer parameters", "of": {"nucleus": "121Sb"}, "method": {"name": "r²SCAN+rVV10", "program": "dft", "known_error": "In our tests its isomer shifts missed 16 measured ones by 0.5 mm/s on average, and its quadrupole couplings missed 83 measured ones of various elements, three of them Sb's, by 10% in the median."}, "notes": ["The parameters are for atoms at rest. Velocities are for the γ ray of 37.13 keV. The coupling is eQVzz, for the ground level's tabulated quadrupole moment Q of −543 mb (Stone, IAEA, INDC(NDS)-0833, 2021).", "The isomer shift is against InSb, from the density at the nucleus by a straight line that is fitted to the measured shifts of 16 sites. In our tests that line put InSb itself at +0.47 mm/s, and not at zero. How well it ranks similar crystals hasn't been tested.", "Spin–orbit coupling is left out, which can move the gradients at and beside Hf and Sb. In our tests it moved some heavy elements' by next to nothing, and Bi's in Bi₂Se₃ by over half."], "values": {"sites": {"Sb": {"isomer_shift_mm_per_s": 1.3, "quadrupole_coupling_mm_per_s": 1.37, "Vzz_1e21_V_per_m2": -3.13, "asymmetry": 0, "Vzz_axis": "along c"}}}, "structure": {"cell": {"a": 4.268, "c": 22.553}, "sites": [["Sr", "3a", 0, 0, 0], ["Hf", "3b", 0, 0, 0.5], ["Sb", "6c", 0, 0, 0.2375]], "relaxed_in": "r²SCAN+rVV10", "starting_structure": "a calculated one from the Alexandria database"}, "ground_state": {"method": "r²SCAN+rVV10", "program": "dft", "energy_above_hull_meV_per_atom": 0, "magnetic_order": "none"}, "notes_on_the_results": {"notes": ["By Löwdin's projections, Sb's valence shell holds 1.51 s and 3.88 p electrons, of which the p orbital along the axis of Vzz holds 1.31 electrons, and the two across it 1.28 each on average. These counts move charge from anions to cations, so they compare only between sites with like neighbours, and to about 0.03 electron. In our tests an imbalance of under 0.2 electron followed the gradient poorly. In a few test crystals an s electron was worth about −19 mm/s of shift, and a p electron +1."]}, "run_times": {"this_property": ["r²SCAN+rVV10 single point with electric field gradients, 2 runs (4 atoms): 10 s (4,000 k-points) and 35 s (8,788 k-points) on 16 vCPUs (AMD EPYC).", "r²SCAN+rVV10 single point (4 atoms, 2,048 k-points): 24 s on 4 vCPUs (AMD EPYC).", "Together these used 14 vCPU-minutes."]}}